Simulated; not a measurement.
{"material": "amorphous La₂Si₂O₇", "defect": "interstitial Li", "method": "These results are calculated by density functional theory, in the hybrid HSE06 unless a key names another functional. The film is modelled by 6 periodic cells, with no surface, which were chosen from 8 for a low energy, a wide gap and few dangling bonds. First the learned potential PET-MAD-S 1.6 quenched them from the melt at about 70 K/ps, with springs to keep hot anions from pairing. r²SCAN then aged each by keeping whichever of over 100 local disturbances lowered it, and r²SCAN+rVV10 relaxed it to zero stress. Plain r²SCAN then relaxed its atoms once more. Each site is a random hollow of a cell. The film only relaxes about the defect, and isn't melted or annealed with it, so an impurity that was there during growth may be bonded otherwise. The search can move the defect by a bond or more, and to another place at each charge. Our plane-wave PAW DFT code relaxed each charge at fixed volume and spin, first in r²SCAN (500 eV) from distorted starts and from the neighbouring charges' structures, and then in HSE06 (450 eV) from the best of those, at Γ. Spin–orbit coupling and zero-point motion are left out. Charged cells have Kumagai and Oba's correction, and vertical levels that of Gake et al., both in our own code, with the film's dielectric constants from perturbation theory in r²SCAN, at Γ in one to three of its cells.", "known_error": "In our tests, mostly on vacancies, H and main-group guests in oxides and nitrides, a site's thermodynamic level in HSE06 moved by 0.05 eV in VASP at the same structures (root mean square), by 0.2 in a cell four times as large, and by 0.2 with 60% more starts, which moved a mean of six sites by 0.1. Most hardly moved, and a few by 1 eV or more. Those starts moved HSE06's vertical levels by 0.4 eV, and formation energies in both HSE06 and r²SCAN by 0.2, apart from two sites in Si₃N₄. Where we compared them, HSE06's gaps of such cells lay from about 1.5 eV under measured ones (SiO₂ and AlN) to about 1 over (Nb₂O₅), so whether a level near an edge is in a real film's gap isn't settled.", "check_against_measurements": "In HSE06, eleven vertical levels in amorphous oxides were 0.9 eV from measured absorption, photoemission and detrapping energies (root mean square), which misses our bar of 0.6, though an absorption also has the attraction that these leave out. The error in a change was 1.2 eV, against 2.1 for predicting none. HSE06's thermodynamic levels in two silicate glasses failed against redox potentials in melts: under 80% of pairs were in order, and changes were worse than predicting none. A melt compensates each charge and these cells don't, and the errors follow the defect's charge, by about 1 eV for each unit.", "definitions": "A level is the Fermi level at which two relaxed charges are equal in energy, whatever barrier lies between them. A vertical level keeps the atoms of its first charge, and has no attraction between electron and hole. Each method's edges are its own highest filled and lowest empty levels of the same cell with nothing added. They can be tail states, and they and the film's own traps can lie on the miscoordinated atoms that a fast quench leaves. U is the level at which a charge gains an electron less that at which it loses one. It is given only at sites where every carrier is on or beside the defect, and the spin on the Li changes in both steps with no bond between anions made or broken, so its mean needn't be the difference of the mean levels. A carrier counts as spread if under about half of it lies in a sphere of 15 atoms' volume. So small a cell can't hold a shallow, hydrogen-like state. A state with no unpaired electron is spin-restricted. Each method has its own state of each charge, which is the lowest that it found, except that one with a spread carrier has to be 0.7 eV lower to count, and one with a carrier trapped elsewhere 0.5 eV. Charges that weren't tried can be lower, as the film itself can trap further carriers. A bond is any contact within 0.45 Å of the covalent radii's sum that no third atom bridges at over 80°. Formation energies have the Fermi level at the method's own valence edge, and exchange atoms with bcc Li. They leave out what the glass itself gained, where undoing the defect shows a gain. If the Li held all the change, its formal valence would be the charge. An atom's spin or share is that in its Voronoi cell.", "charges_tried": ["+1", "0"], "site": "4 of 6", "place_angstrom": [3.49, 6.36, 5.66], "the_host_cells_atoms_by_number_of_bonds_in_r2scan": {"La": {"7": 9, "8": 11}, "O": {"2": 6, "3": 37, "4": 27}, "Si": {"4": 20}}, "structure_before_relaxing_made_from_the_r2scan_host": {"lattice_angstrom": [[11.594, 0.433, 0.045], [0.423, 11.785, 0.27], [0.039, 0.266, 11.547]], "positions_angstrom": {"La1": [11.69, 1.93, 10.13], "La2": [5.4, 6.69, 3.81], "La3": [5.54, 3.78, 9.03], "La4": [1.68, 7.11, 2.46], "La5": [2.42, 5.55, 10.55], "La6": [10.77, 10.12, 4.49], "La7": [8.14, 5.8, 6.64], "La8": [7.86, 1.91, 0.59], "La9": [6.94, 9.87, 1.71], "La10": [2.31, 8.51, 5.87], "La11": [8.22, 9.17, 9.61], "La12": [11.23, 7.42, 8.13], "La13": [4.3, 11.31, -0.35], "La14": [8.88, 5.69, 10.52], "La15": [5.72, 9.76, 6.34], "La16": [11.24, 1.86, 6.17], "La17": [9.52, 6.13, 2.95], "La18": [7.69, 0.69, 6.08], "La19": [2.5, 3.75, 3.77], "La20": [3.79, 1.37, 6.9], "O21": [11.83, 5.57, 4.06], "O22": [1.17, 5.06, 8.59], "O23": [5.04, 6.18, 0.65], "O24": [7.42, 1.89, 9.53], "O25": [5.51, 12.78, 9.32], "O26": [6.96, 2.61, 4.5], "O27": [6.04, 2.8, 6.89], "O28": [5.96, 5.86, 8.06], "O29": [0.39, 9.15, 11.38], "O30": [3.55, 8.46, 3.29], "O31": [6.94, 7.68, 5.48], "O32": [5.33, 1.5, 0.43], "O33": [8.02, 8.3, 3.1], "O34": [1.81, 0.94, 11.66], "O35": [9.4, 1.95, 4.73], "O36": [0.67, 3.67, 10.91], "O37": [2.05, 1.39, 5.09], "O38": [5.17, 3.83, 1.8], "O39": [0.91, 8.43, 4.11], "O40": [6.08, 4.99, 5.26], "O41": [8.93, 7.01, 8.53], "O42": [1.37, 4.0, 6.07], "O43": [10.89, 7.77, 1.8], "O44": [10.59, 5.49, 6.58], "O45": [0.71, 11.15, 8.43], "O46": [10.34, 11.55, 6.72], "O47": [8.82, 4.54, 4.57], "O48": [3.11, 2.29, 1.72], "O49": [8.54, 3.02, 2.39], "O50": [0.53, 2.5, 1.81], "O51": [6.31, 8.57, 8.31], "O52": [4.29, 7.69, 7.0], "O53": [1.46, 4.9, 1.29], "O54": [5.73, 9.53, 3.85], "O55": [9.49, 2.04, 7.83], "O56": [4.49, 10.74, 1.95], "O57": [4.0, 3.8, 10.99], "O58": [3.32, 5.77, 3.69], "O59": [3.26, 3.56, 8.01], "O60": [9.45, 9.68, 0.51], "O61": [6.91, 4.52, 11.41], "O62": [11.02, 10.83, 2.35], "O63": [8.01, 4.22, 8.55], "O64": [0.96, 11.17, 5.2], "O65": [8.16, 10.04, 5.28], "O66": [7.0, 11.34, 10.95], "O67": [2.44, 0.51, 9.03], "O68": [9.53, 3.19, 10.31], "O69": [7.12, 7.39, 10.9], "O70": [3.52, 10.73, 4.56], "O71": [10.12, 7.74, 10.82], "O72": [5.87, 11.94, 6.24], "O73": [5.31, 8.88, 0.04], "O74": [7.66, 11.35, 8.43], "O75": [1.63, 0.33, 2.7], "O76": [1.45, 7.59, 9.46], "O77": [4.32, 2.97, 4.97], "O78": [2.56, 7.76, 11.76], "O79": [3.18, 10.48, 7.41], "O80": [0.26, 9.03, 6.87], "O81": [9.88, 0.77, 11.46], "O82": [1.09, 6.57, 6.18], "O83": [2.54, 9.91, 10.04], "O84": [10.27, 9.83, 8.85], "O85": [8.49, 11.58, 1.96], "O86": [7.05, 5.7, 2.22], "O87": [4.61, 7.21, 9.77], "O88": [10.37, 4.9, 1.03], "O89": [0.79, 2.45, 7.99], "O90": [9.53, 7.72, 5.08], "Si91": [0.27, 3.86, 0.87], "Si92": [10.62, 8.49, 0.39], "Si93": [7.01, 12.23, 9.6], "Si94": [9.93, 11.14, 1.26], "Si95": [1.67, 3.8, 7.73], "Si96": [8.14, 8.49, 4.73], "Si97": [11.13, 10.62, 7.77], "Si98": [1.75, 8.6, 10.66], "Si99": [2.35, 10.9, 8.71], "Si100": [4.25, 9.9, 3.3], "Si101": [8.48, 3.08, 3.99], "Si102": [5.8, 3.42, 5.39], "Si103": [5.27, 7.3, 8.23], "Si104": [6.13, 5.0, 1.11], "Si105": [5.52, 7.63, 11.11], "Si106": [1.83, 0.02, 4.26], "Si107": [8.7, 2.83, 8.96], "Si108": [11.91, 5.7, 5.68], "Si109": [1.73, 1.4, 1.53], "Si110": [4.41, 2.76, 0.8], "Li111": [3.49, 6.36, 5.66]}}, "gap_in_hse06_ev": 5.71, "gap_in_r2scan_ev": 4.49, "levels": [{"charges": "+1/0", "above_valence_edge_in_hse06_ev": 4.72, "below_conduction_edge_in_hse06_ev": 1.0, "above_valence_edge_in_r2scan_ev": 3.83, "notes_on_hse06": ["Here a carrier lies mainly on the film's atoms beyond the defect's first neighbours at charge 0, in a trap that the film has anyway or that the defect made."]}], "states_in_hse06": [{"charge": "+1", "unpaired_electrons": 0, "lowest_of_the_charges_tried_at_fermi_levels": "below 4.72 eV", "formation_energy_in_r2scan_ev": -4.31, "correction_included_in_hse06_ev": 0.19, "bonds_of_the_added_Li": "O at 1.99, O at 2.04, O at 2.05, O at 2.22 Å", "other_minima": [{"uncorrected_energy_over_this_in_hse06_ev": 0.22, "unpaired_electrons": 0}], "unpaired_electrons_tried_in_either_method": [0], "starts": {"HSE06": 2, "r²SCAN": 7}, "largest_force_ev_per_angstrom": 0.016, "relaxed_positions_of_atoms_that_moved_over_0.15_angstrom": {"La3": [5.66, 3.64, 9.11], "La8": [7.95, 2.0, 0.69], "O35": [9.35, 2.1, 4.99], "O40": [5.86, 4.99, 5.38], "O47": [8.69, 4.66, 4.62], "O49": [8.68, 3.03, 2.53], "O52": [4.25, 7.45, 7.02], "O55": [9.88, 2.06, 8.2], "O59": [3.42, 3.79, 7.78], "O67": [2.58, 0.38, 8.96], "O68": [9.51, 3.29, 10.48], "O79": [3.18, 10.27, 7.41], "O89": [1.1, 2.41, 7.97], "Si107": [8.82, 2.83, 9.09], "Li111": [4.45, 5.43, 6.7]}}, {"charge": "0", "unpaired_electrons": 1, "carriers": "some trapped elsewhere in the film", "lowest_of_the_charges_tried_at_fermi_levels": "above 4.72 eV", "formation_energy_in_r2scan_ev": -0.49, "bonds_of_the_added_Li": "O at 1.97, O at 1.98, O at 2.08, O at 2.21 Å", "atoms_with_most_spin": [{"atom": "La15", "spin": 0.27, "from_the_added_atom_angstrom": 4.3, "bonds": "O at 2.25, O at 2.43, O at 2.49, O at 2.51, O at 2.71, O at 2.84, O at 2.87, O at 3.01 Å"}, {"atom": "La10", "spin": 0.19, "from_the_added_atom_angstrom": 3.7, "bonds": "O at 2.24, O at 2.29, O at 2.40, O at 2.47, O at 2.53, O at 2.90 Å"}, {"atom": "La2", "spin": 0.19, "from_the_added_atom_angstrom": 3.5, "bonds": "O at 2.31, O at 2.50, O at 2.53, O at 2.55, O at 2.62, O at 2.74, O at 2.92, O at 3.09 Å"}], "other_minima": [{"uncorrected_energy_over_this_in_hse06_ev": 0.5, "unpaired_electrons": 1}], "unpaired_electrons_tried_in_either_method": [1], "starts": {"HSE06": 2, "r²SCAN": 16}, "largest_force_ev_per_angstrom": 0.013, "relaxed_positions_of_atoms_that_moved_over_0.15_angstrom": {"La2": [5.31, 6.83, 3.72], "La3": [5.65, 3.6, 9.15], "La8": [7.97, 2.01, 0.71], "La10": [2.35, 8.33, 5.9], "La15": [5.53, 9.56, 6.28], "La18": [7.58, 0.49, 5.95], "O23": [5.14, 6.27, 0.86], "O24": [7.56, 1.84, 9.62], "O28": [5.94, 5.74, 8.19], "O30": [3.6, 8.47, 2.84], "O35": [9.3, 2.06, 5.02], "O40": [5.84, 5.01, 5.42], "O47": [8.68, 4.63, 4.66], "O49": [8.69, 3.0, 2.57], "O52": [4.13, 7.3, 7.27], "O55": [9.91, 2.05, 8.24], "O56": [4.55, 10.87, 1.93], "O58": [3.23, 5.84, 3.81], "O59": [3.41, 3.79, 7.83], "O64": [0.84, 11.25, 5.11], "O67": [2.61, 0.35, 8.92], "O68": [9.51, 3.3, 10.5], "O70": [3.39, 10.61, 4.45], "O72": [5.77, 11.8, 6.25], "O79": [3.15, 10.21, 7.4], "O87": [4.65, 7.15, 9.96], "O89": [1.1, 2.39, 7.98], "Si101": [8.45, 3.13, 4.13], "Si103": [5.26, 7.2, 8.42], "Si107": [8.83, 2.82, 9.11], "Li111": [4.46, 5.42, 6.77]}}]}